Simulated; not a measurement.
{"material": "amorphous SiO₂/largely crystalline HfO₂ with an oxide layer of 75% Nd and 25% Sm", "family": "dipole layers between amorphous silica and largely crystalline hafnia", "design": {"dopant": "Sm", "codopant": "Nd", "share": 75}, "added_cations_1e14_per_cm2": {"Nd": 5.44, "Sm": 1.81}, "method": "Learned potentials made this structure. NEP89 quenched the two films, and PET-MAD relaxed them, and then, with every mass set to 25 u, melted the middle of the stack at 5000 K, held it at 3200 K for 4.5 ps, cooled it to 1400 K in 9 ps and then to 100 K, and relaxed it. r²SCAN in our DFT code at 500 eV (PAW, Γ point, dipole correction) then relaxed it for up to 12 steps, towards 0.12 eV/Å. Atoms tagged 0 stayed where the potentials put them, and those tagged 2 moved as one body. The undoped stacks' and crystalline oxides' values were calculated beforehand in our DFT code, with the same PAW files. A threshold shift is the vacuum step of a blank, which is the same stack with a layer of HfO₂, less this stack's. The learned potential is poor for open 4f shells, so it melted La in place of Nd, and only the DFT relaxation tells the two apart. There Nd is trivalent, with its 4f electrons held in the core, so their levels are left out of the gap. The learned potential is poor for open 4f shells, so it melted Y in place of Sm, and only the DFT relaxation tells the two apart. There Sm is trivalent, with its 4f electrons held in the core, so their levels are left out of the gap.", "check_against_measurements": "This method missed its check: for six elements, differences between mean shifts were 0.32 V off, where 0.25 was allowed and predicting no change gives 0.44. That supports a large change's direction, and not its size. The other quantities are unchecked. No measured shift was compared for Nd. No measured shift was compared for Sm.", "limits": "There is no silicon channel, gate metal or fixed charge, and the layer was put at the interface by hand. The potentials have no explicit long-range electrostatics. PET-MAD's energies favour large dipoles more than r²SCAN's do, so it probably exaggerates differences between layers. The slab's free faces can set its gap. The melt's height is fixed by an assumed volume for each oxide, which the added thickness mostly repeats.", "note": "This is one small glass. Its step scatters from glass to glass by 0.6 to 1.2 V, depending on the layer, so only the mean of many is a prediction. A state's shares are as our DFT code divides it among the atoms, and another division would give other shares.", "caution": "Some of these results are doubtful; see the notes after them.", "zero_of_the_shifts": "The blank only adds HfO₂ to HfO₂, which should shift nothing, yet its vacuum step lies 0.26 ± 0.05 V from that of the stack with no layer, for an unknown cause. So the zero of these shifts is unsure by about that much, and those from the blank were mostly more negative than the measured ones.", "threshold_shift_of_all_cells_V": {"mean": -0.48, "standard_error": 0.07, "cells": 128, "mean_from_the_stack_with_no_layer": -0.215}, "r2SCAN": {"vacuum_step_hafnia_less_silica_eV": -2.178, "slab_gap_eV": 3.887, "highest_filled_state_shares": {"O": 0.95, "Si": 0.03, "Hf": 0.0, "Sm": 0.0, "Nd": 0.02}, "lowest_empty_state_shares": {"O": 0.4, "Si": 0.0, "Hf": 0.6, "Sm": 0.0, "Nd": 0.0}, "threshold_shift_V": 1.411, "largest_force_left_eV_per_angstrom": 0.92, "dopants": {"Nd": {"effective_coordination_number": 5.91, "oxygen_bond_angstrom": 2.416, "share_of_its_oxygens_on_Si": 0.6, "share_of_its_oxygens_on_Hf": 0.36}, "Sm": {"effective_coordination_number": 5.27, "oxygen_bond_angstrom": 2.354, "share_of_its_oxygens_on_Si": 0.83, "share_of_its_oxygens_on_Hf": 0.08}}, "Si_O_Si_bridges": 40, "oxygens_on_one_Si": 17, "O_O_bonds": 0}, "structure_from_the_learned_potentials": {"cell_angstrom": [10.5, 10.5, 29.0], "elements": "O Si Si O O Si Si O O Si O O O O O O Si Si O O O O O Si O O O O O Si O O Si Si Si O O O O O Si O Si O O Si O Si O O O O O O Si Si Si O Si O Si O O O O O Si Si Si O O O O O Hf O O O O O Hf O Hf O Hf O O O O Hf O O O O O Hf O Hf Hf O Hf O O Hf Hf O O O O Hf O O Hf O O Hf Hf O Hf Hf O Hf Hf O O O Hf O O O O Hf O Hf O O Hf Hf O O O O O O O O O Sm O O O Nd Nd O O O Sm Nd O Nd O O Nd Nd", "tags": "10001001011011011111001100001111101001110010110010011001110010110010011122221221212122121122222112222121121211221221121211111121211221122211111111111111111111111111", "positions_angstrom": [[3.104, 4.115, 9.672], [0.858, 0.258, 6.401], [0.683, 7.931, 6.053], [0.767, 7.976, 7.683], [4.937, 4.289, 13.285], [5.648, 7.048, 6.308], [1.409, 3.101, 6.466], [0.477, 6.469, 12.75], [6.904, 7.275, 5.256], [2.171, 1.436, 12.019], [1.999, 8.979, 9.937], [8.52, 2.298, 7.929], [3.359, 2.449, 12.48], [5.936, 10.391, 11.919], [2.857, 6.079, 7.773], [0.858, 1.646, 12.92], [1.78, 6.335, 11.904], [3.381, 3.846, 13.318], [8.736, 7.789, 10.97], [6.5, 9.44, 9.385], [10.346, 3.455, 6.208], [1.143, 9.414, 5.519], [7.686, 10.122, 18.106], [9.433, 9.214, 10.903], [4.306, 6.373, 5.652], [8.108, 4.556, 6.707], [7.948, 8.412, 7.34], [8.141, 2.042, 5.456], [0.281, 9.276, 11.885], [7.68, 2.611, 9.299], [1.73, 6.196, 10.279], [2.798, 5.187, 12.505], [6.218, 6.075, 15.482], [8.178, 8.204, 5.719], [6.81, 0.02, 10.598], [1.36, 10.481, 7.924], [1.685, 6.778, 5.525], [0.648, 3.56, 10.555], [8.385, 10.413, 11.136], [2.623, 7.766, 12.173], [8.206, 0.493, 6.009], [6.148, 6.028, 7.456], [9.746, 3.852, 11.276], [6.993, 0.261, 7.104], [8.288, 8.691, 13.429], [1.928, 9.104, 11.543], [1.627, 2.932, 8.053], [8.802, 3.104, 6.532], [9.964, 9.444, 9.41], [5.395, 8.51, 7.037], [6.852, 3.969, 8.958], [8.605, 2.883, 10.616], [4.339, 6.362, 10.137], [9.749, 0.4, 6.523], [2.838, 5.842, 6.179], [1.89, 3.047, 9.637], [8.231, 6.328, 10.55], [9.464, 5.372, 10.873], [6.639, 9.308, 7.772], [1.596, 1.596, 5.833], [0.384, 1.329, 17.311], [2.412, 4.269, 5.893], [2.652, 10.372, 12.197], [6.684, 1.465, 9.831], [9.667, 7.594, 5.53], [8.064, 9.692, 5.014], [3.073, 5.742, 9.391], [0.899, 9.18, 8.774], [7.376, 5.182, 8.024], [8.146, 6.23, 8.951], [9.497, 3.839, 12.869], [2.166, 1.627, 10.378], [4.617, 6.558, 22.174], [4.287, 8.308, 23.985], [3.138, 10.058, 23.559], [7.095, 4.808, 23.939], [6.047, 4.678, 20.348], [9.54, 8.311, 23.982], [7.138, 10.062, 21.98], [2.544, 7.279, 15.942], [0.474, 1.308, 22.453], [0.411, 8.364, 20.333], [5.731, 4.808, 22.461], [4.799, 6.425, 19.054], [3.141, 3.058, 23.557], [1.843, 4.814, 23.935], [5.235, 9.019, 17.794], [7.144, 6.552, 21.978], [5.293, 5.257, 16.547], [1.527, 10.018, 19.67], [4.614, 3.058, 22.166], [4.613, 10.061, 22.175], [9.865, 6.562, 22.169], [1.842, 1.308, 23.925], [9.539, 4.814, 23.986], [10.09, 6.61, 19.589], [10.071, 8.174, 15.646], [8.394, 6.559, 23.562], [5.729, 1.31, 22.464], [9.537, 1.304, 23.981], [8.392, 3.059, 23.567], [0.993, 1.059, 15.786], [1.889, 3.062, 21.973], [5.016, 4.401, 18.366], [3.642, 8.742, 16.644], [7.144, 3.059, 21.981], [0.84, 1.313, 20.391], [9.865, 3.062, 22.177], [0.107, 10.442, 18.15], [8.438, 8.474, 17.084], [9.858, 10.058, 22.164], [7.098, 8.308, 23.931], [2.425, 2.589, 19.746], [1.889, 10.056, 21.972], [1.893, 6.558, 21.973], [7.774, 3.463, 19.98], [6.72, 6.698, 19.886], [4.283, 1.313, 23.985], [4.599, 9.801, 19.492], [3.141, 6.557, 23.56], [4.087, 2.7, 18.017], [7.834, 10.368, 20.009], [2.789, 6.424, 19.942], [8.253, 7.985, 19.411], [6.012, 0.75, 20.139], [3.315, 4.457, 19.734], [0.48, 4.812, 22.458], [3.292, 0.83, 19.985], [1.846, 8.31, 23.929], [8.709, 1.828, 14.497], [3.133, 8.483, 20.065], [8.392, 10.058, 23.561], [7.095, 1.313, 23.94], [0.732, 6.681, 16.414], [1.522, 6.622, 18.451], [4.285, 4.804, 23.98], [0.478, 8.312, 22.454], [5.727, 8.31, 22.461], [2.751, 9.936, 17.93], [8.593, 1.648, 19.942], [9.655, 2.33, 17.016], [8.458, 5.34, 19.804], [8.001, 9.932, 15.692], [0.05, 5.201, 15.356], [0.68, 5.092, 20.379], [5.5, 7.057, 14.339], [7.157, 7.186, 16.318], [4.981, 6.246, 12.193], [7.041, 5.968, 11.58], [2.578, 3.525, 14.677], [6.82, 3.406, 18.271], [7.502, 1.562, 16.707], [6.211, 9.574, 14.107], [9.624, 6.815, 17.684], [4.055, 9.997, 15.251], [5.904, 8.463, 20.433], [0.125, 3.07, 14.684], [8.984, 6.514, 13.73], [1.564, 2.243, 17.991], [3.467, 1.699, 16.023], [5.859, 1.726, 14.995], [7.242, 5.043, 14.705], [9.859, 10.215, 14.199], [7.012, 3.007, 13.421]]}, "structure_after_r2SCAN": {"cell_angstrom": [10.5, 10.5, 29.0], "elements": "O Si Si O O Si Si O O Si O O O O O O Si Si O O O O O Si O O O O O Si O O Si Si Si O O O O O Si O Si O O Si O Si O O O O O O Si Si Si O Si O Si O O O O O Si Si Si O O O O O Hf O O O O O Hf O Hf O Hf O O O O Hf O O O O O Hf O Hf Hf O Hf O O Hf Hf O O O O Hf O O Hf O O Hf Hf O Hf Hf O Hf Hf O O O Hf O O O O Hf O Hf O O Hf Hf O O O O O O O O O Sm O O O Nd Nd O O O Sm Nd O Nd O O Nd Nd", "tags": "10001001011011011111001100001111101001110010110010011001110010110010011122221221212122121122222112222121121211221221121211111121211221122211111111111111111111111111", "positions_angstrom": [[3.358, 4.075, 9.516], [0.858, 0.258, 6.401], [0.683, 7.931, 6.053], [0.767, 7.976, 7.683], [5.411, 4.474, 13.184], [5.648, 7.048, 6.308], [1.409, 3.101, 6.466], [0.842, 6.342, 12.568], [6.904, 7.275, 5.256], [2.68, 1.453, 11.864], [2.156, 8.952, 9.805], [8.52, 2.298, 7.929], [3.888, 2.482, 12.318], [5.985, 10.111, 11.78], [2.857, 6.079, 7.773], [1.385, 1.742, 12.785], [2.17, 6.322, 11.777], [3.898, 3.891, 13.154], [9.095, 7.624, 11.051], [6.522, 9.412, 9.364], [10.346, 3.455, 6.208], [1.143, 9.414, 5.519], [8.446, 10.319, 17.829], [9.528, 9.212, 11.204], [4.306, 6.373, 5.652], [8.108, 4.556, 6.707], [7.948, 8.412, 7.34], [8.141, 2.042, 5.456], [0.652, 9.32, 11.918], [7.718, 2.628, 9.318], [2.007, 6.136, 10.197], [3.231, 5.216, 12.387], [6.921, 6.45, 15.591], [8.178, 8.204, 5.719], [6.913, -0.017, 10.535], [1.36, 10.481, 7.924], [1.685, 6.778, 5.525], [0.94, 3.395, 10.587], [8.462, 10.444, 11.009], [2.96, 7.776, 12.016], [8.206, 0.493, 6.009], [6.148, 6.028, 7.456], [9.996, 3.86, 11.09], [6.993, 0.261, 7.104], [8.936, 9.141, 12.904], [2.227, 9.126, 11.394], [1.627, 2.932, 8.053], [8.802, 3.104, 6.532], [10.096, 9.398, 9.637], [5.395, 8.51, 7.037], [6.852, 3.969, 8.958], [8.725, 2.919, 10.603], [4.608, 6.318, 10.022], [9.749, 0.4, 6.523], [2.838, 5.842, 6.179], [2.144, 3.01, 9.558], [8.542, 6.248, 10.468], [9.811, 5.265, 10.339], [6.639, 9.308, 7.772], [1.596, 1.596, 5.833], [0.982, 1.454, 17.07], [2.412, 4.269, 5.893], [3.041, 10.365, 12.025], [6.744, 1.478, 9.884], [9.667, 7.594, 5.53], [8.064, 9.692, 5.014], [3.308, 5.7, 9.297], [0.899, 9.18, 8.774], [7.376, 5.182, 8.024], [8.061, 6.312, 8.938], [9.788, 4.064, 12.685], [2.616, 1.622, 10.238], [5.649, 6.721, 21.703], [5.318, 8.47, 23.514], [4.17, 10.221, 23.088], [8.127, 4.971, 23.468], [7.026, 4.888, 19.878], [10.572, 8.474, 23.511], [8.17, 10.224, 21.509], [3.3, 7.443, 15.258], [1.506, 1.471, 21.982], [1.488, 8.477, 19.895], [6.763, 4.97, 21.99], [5.689, 6.609, 18.628], [4.173, 3.22, 23.086], [2.875, 4.976, 23.464], [6.011, 9.56, 17.254], [8.176, 6.715, 21.507], [5.887, 5.419, 16.292], [2.516, 10.141, 19.163], [5.646, 3.221, 21.695], [5.644, 10.224, 21.704], [10.897, 6.724, 21.698], [2.874, 1.471, 23.454], [10.571, 4.976, 23.515], [11.074, 6.76, 19.211], [10.713, 8.304, 15.161], [9.426, 6.721, 23.091], [6.761, 1.473, 21.993], [10.569, 1.467, 23.51], [9.424, 3.222, 23.096], [1.493, 1.129, 15.532], [2.921, 3.225, 21.502], [5.835, 4.497, 18.067], [4.425, 8.808, 16.156], [8.176, 3.221, 21.51], [1.836, 1.443, 19.949], [10.897, 3.225, 21.706], [0.708, 10.569, 17.943], [9.286, 8.711, 16.874], [10.89, 10.221, 21.693], [8.13, 8.471, 23.46], [3.322, 2.757, 19.271], [2.921, 10.218, 21.501], [2.925, 6.72, 21.502], [8.729, 3.626, 19.464], [7.69, 6.882, 19.276], [5.315, 1.475, 23.514], [5.692, 10.064, 19.108], [4.173, 6.72, 23.089], [4.806, 2.854, 17.667], [9.006, 10.564, 19.646], [3.774, 6.659, 19.464], [9.296, 8.248, 19.146], [7.061, 1.004, 19.807], [4.222, 4.64, 19.402], [1.512, 4.975, 21.987], [4.23, 0.953, 19.394], [2.877, 8.473, 23.458], [9.194, 1.99, 14.313], [4.143, 8.721, 19.512], [9.424, 10.22, 23.09], [8.127, 1.475, 23.469], [1.545, 6.905, 15.966], [2.506, 6.759, 17.958], [5.317, 4.967, 23.509], [1.51, 8.474, 21.983], [6.759, 8.472, 21.99], [3.286, 10.017, 17.261], [9.637, 1.883, 19.59], [10.256, 2.485, 16.846], [9.398, 5.514, 19.232], [8.684, 9.959, 15.41], [0.639, 5.43, 15.135], [1.619, 5.2, 19.913], [6.254, 7.657, 14.678], [7.863, 7.2, 16.818], [5.343, 6.509, 12.049], [7.458, 5.795, 11.6], [3.151, 3.551, 14.542], [7.618, 3.465, 17.852], [8.12, 1.629, 16.387], [6.794, 10.072, 13.926], [10.607, 7.194, 17.354], [4.601, 10.143, 14.818], [6.889, 8.603, 19.949], [0.649, 3.284, 14.489], [9.522, 6.877, 13.574], [2.283, 2.324, 17.591], [3.977, 1.687, 15.813], [6.421, 1.862, 14.772], [7.896, 5.527, 14.636], [10.554, 10.48, 13.978], [7.54, 3.484, 13.351]]}, "notes_on_the_results": {"known_limit": "Where our DFT code holds a lanthanide's 4f shell in the core, it uses pslibrary's PAW files with an added f projector. That projector was set by agreement with VASP, so a repeat in VASP isn't wholly independent. "}, "run_times": ["melt and quench of 2 cells with the learned potential PET-MAD, 64 runs (164 atoms): 2,916 to 4,838 s each on 4 vCPUs (AMD EPYC, Intel Xeon).", "r²SCAN relaxation in our DFT code, 128 runs (164 atoms): 154 to 1,115 s each on 16 vCPUs (AMD EPYC, Intel Xeon).", "HSE06 single point in our DFT code, 4 runs (164 atoms): 474 to 1,267 s each on 16 vCPUs (AMD EPYC, Intel Xeon)."]}